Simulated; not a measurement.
{"formula": "FeNi4Cu", "space_group": "Pmmm", "property": "relaxed structure and formation energy", "method": {"name": "r²SCAN", "program": "dft", "known_error": "On magnetic metals in our tests, it missed measured formation enthalpies by 0.08 eV per atom and volumes by 2% on average. Its competing phases and elements may have used any of our builds. Put on one zero, their energies agreed within 0.13 meV per atom in nine of ten, but about one magnetic run in fifty ended in another state."}, "notes": ["A learned potential took the relaxation's first steps, and DFT finished it. No distortion of lower symmetry was looked for, except any that an order of spins or orbitals brings, so the crystal may be unstable against one.", "The hull is built from a list of measured and predicted phases of these elements, in the same method. Most of those were relaxed by a learned potential and then loosely by DFT, which in a few left the potential's cell as it was.", "In our tests the cohesive energies of 22 transition metals missed by 0.4 eV per atom on average, and a compound carries its elements' errors in proportion.", "The states at the Fermi level are averaged over about 0.1 eV.", "A label such as Ni1 counts that element's sites, in the structure's order.", "The formation energy is relative to ferromagnetic bcc Fe, ferromagnetic fcc Ni and fcc Cu.", "Our list of phases has no other structure of this formula, so none was compared.", "r²SCAN puts the magnetic metals Cr, Fe and Co too low in energy beside many of their compounds, so one that has been made can seem unstable, most of all where that element is among its competing phases. In our tests, the formation energies of CoSb, Co₂P, Zr₂Co, HfCo₂, FeGe, FeSi and Cr₃Si lay about 0.1 to 0.2 eV per atom above measured ones, but those of Pt's alloys with Cr or Fe (CrPt₃, FePt, FePt₃ and Fe₃Pt) lay about as far below.", "r²SCAN can give a metal moments that are too large, or that the real one lacks, and can choose the wrong order."], "caution": "Some of these results are doubtful; see the notes after them.", "values": {"formation_energy_eV_per_atom": -0.001, "energy_above_hull_meV_per_atom": 87, "cohesive_energy_eV_per_atom": 4.53, "band_gap_eV": 0.0, "states_at_fermi_level_per_eV_per_atom": 1.16, "unenhanced_sommerfeld_coefficient_mJ_per_K2_per_mol_of_atoms": 2.73, "density_g_per_cm3": 9.01, "volume_Å3_per_atom": 10.88, "magnetic_order": "ferromagnetic", "kind_of_order_is_decided_in_this_method": false, "net_moment_μB_per_formula_unit": 5.46, "dimensions_of_bonding": 3, "is_polar": false, "nearest_neighbours_Å": {"Ni–Cu": 2.48, "Ni–Ni": 2.48, "Fe–Ni": 2.49}, "neighbours": {"Fe": "10 Ni at 2.49 Å and 2 Fe at 2.49 Å [cuboctahedron]", "Ni1": "7 Ni (4 at 2.48, 2 at 2.49 and 1 at 2.51 Å), 4 Cu at 2.49 Å and 1 Fe at 2.49 Å [cuboctahedron]", "Ni2": "7 Ni (4 at 2.48, 2 at 2.49 and 1 at 2.51 Å), 1 Cu at 2.48 Å and 4 Fe at 2.49 Å [cuboctahedron]", "Cu": "10 Ni (2 at 2.48 and 8 at 2.49 Å) and 2 Cu at 2.49 Å [cuboctahedron]"}, "lowest_mixture_of_other_formulas": [{"formula": "FeNi3", "space_group": "Pm-3m", "share_of_atoms": 0.533, "formation_energy_eV_per_atom": -0.13, "structure_is_from": "the Materials Project"}, {"formula": "FeNi8", "space_group": "I4/mmm", "share_of_atoms": 0.3, "formation_energy_eV_per_atom": -0.06, "structure_is_from": "Alexandria"}, {"formula": "Cu", "share_of_atoms": 0.167}], "energy_above_that_mixture_meV_per_atom": 87}, "structure": {"cell": {"a": 2.492, "b": 3.5, "c": 7.482}, "sites": [["Fe", "1a", 0, 0, 0], ["Ni", "2q", 0, 0, 0.3325], ["Ni", "2t", 0.5, 0.5, 0.1679], ["Cu", "1h", 0.5, 0.5, 0.5]], "relaxed_in": "r²SCAN", "before_relaxation": {"source": "a calculated one from the Alexandria database", "space_group": "Pmmm", "cell": {"a": 2.498, "b": 3.569, "c": 7.51}, "sites": [["Fe", "1a", 0, 0, 0], ["Ni", "2q", 0, 0, 0.3311], ["Ni", "2t", 0.5, 0.5, 0.1661], ["Cu", "1h", 0.5, 0.5, 0.5]]}}, "notes_on_the_results": {"notes": ["The magnetic order is undecided, since the lowest states are too close to rank with confidence."]}, "run_times": {"relaxation_and_ground_state": ["The learned potential PET-OMat, first guess at the structure, which DFT may not use (6 atoms): 8 s on 4 vCPUs (AMD EPYC).", "r²SCAN single point, 14 runs: from 17 s (6 atoms, 480 k-points, light settings) to 97 s (6 atoms, 1,350 k-points, spin-polarised) on 4 vCPUs (Intel Xeon), summing to 10 min.", "r²SCAN single point, 5 runs (spin-polarised): from 38 s (24 atoms, 120 k-points, light settings) to 1.8 min (24 atoms, 352 k-points) on 16 vCPUs (Intel Xeon), summing to 4.7 min.", "r²SCAN relaxation, 6 runs (spin-polarised): from 33 s (6 atoms, 576 k-points, 5 steps) to 75 s (24 atoms, 144 k-points, 4 steps) on 16 vCPUs (Intel Xeon), summing to 5.2 min.", "r²SCAN single point with band energies (6 atoms, 1,408 k-points, bands at 542 k-points, spin-polarised): 13 s on 16 vCPUs (AMD EPYC).", "Together these used 3.4 vCPU-hours."]}}